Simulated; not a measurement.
{"formula": "C5H4MnN2O5", "space_group": "P2_1", "property": "piezoelectric response", "method": {"name": "r²SCAN+rVV10, from the Berry phases and stresses of strained cells, the Born charges and the vibrations at Γ, at 0 K, with those charges from Berry phases, and with the electronic permittivity in HSE06, in its magnetic order", "program": "dft", "known_error": "In our tests of r²SCAN on three crystals like wurtzite, d₃₃ was 2 to 20% from the measured one, and a soft crystal's coefficients, or those whose electrons' and atoms' parts largely cancel, can be much further off; none of those tests was on a magnet."}, "notes": ["Perturbation theory here doesn't take r²SCAN with spin, so the electronic permittivity, on which k² and g rest in part, is HSE06's. In our tests HSE06's electronic permittivity was 5% below the measured one in MnO, and 7 to 25% below PBEsol+U's in four oxides. The H nuclei's zero-point motion is left out, and can change the response greatly where a hydrogen bond is short or a group of atoms turns easily.", "The coefficients are the independent ones of one domain, in Voigt's notation, with x along a and y in the plane of a and b. e is for a held strain, and d for a free crystal. Both change sign in the inverted crystal.", "The remaining notes are on the crystal's structure and ground state.", "Without a U, the gap in r²SCAN+rVV10 of a compound with moments on an open d shell can be several times too narrow.", "r²SCAN+rVV10 can choose the wrong magnetic order, or give one to a crystal that really has none."], "caution": "Some of these results are doubtful; see the notes after them.", "values": {"largest_longitudinal_e_C_per_m2": 0.17, "largest_longitudinal_d_pC_per_N": null, "largest_shear_d_pC_per_N": null, "size_of_hydrostatic_d_pC_per_N": null, "largest_longitudinal_g_mV_m_per_N": null, "largest_thickness_coupling_k2_percent": null, "largest_shear_thickness_coupling_k2_percent": null, "largest_clamped_film_e31f_C_per_m2": null, "largest_harvesting_figure_GPa": null, "e_C_per_m2": {"e14": -0.01, "e16": 0.04, "e21": 0.11, "e22": 0.17, "e23": -0.08, "e25": 0.04, "e34": -0.03, "e36": 0.03}, "d_pC_per_N": null, "elastic_constants_GPa": {"C11": 98.5, "C12": 19.8, "C13": 28.6, "C22": 27.0, "C23": 36.8, "C33": 56.8, "C44": 10.0, "C55": 19.5, "C66": 11.3, "C15": -11.8, "C25": -6.7, "C35": -6.1, "C46": -0.1}}, "structure": {"cell": {"a": 7.035, "b": 7.152, "c": 7.728, "beta": 117.66}, "sites": [["Mn", "2a", 0.2183, -0.002, 0.3438], ["C", "2a", 0.0667, 0.3241, 0.044], ["C", "2a", 0.1184, 0.7422, 0.6193], ["C", "2a", 0.147, 0.8213, 0.9644], ["C", "2a", 0.2211, 0.7885, 0.8292], ["C", "2a", 0.4916, 0.8503, 0.1183], ["O", "2a", 0.0657, 0.1718, 0.4623], ["O", "2a", 0.0778, 0.3928, 0.8994], ["O", "2a", 0.2295, 0.2571, 0.1918], ["O", "2a", 0.231, 0.7757, 0.5328], ["O", "2a", 0.4559, 0.5325, 0.4479], ["N", "2a", 0.3177, 0.8616, 0.1418], ["N", "2a", 0.4394, 0.8099, 0.9316], ["H", "2a", 0.3552, 0.6127, 0.4688], ["H", "2a", 0.3447, 0.3654, 0.7693], ["H", "2a", 0.3747, 0.4299, 0.3621], ["H", "2a", 0.4531, 0.2929, 0.1228]], "relaxed_in": "r²SCAN+rVV10", "starting_structure": "a measured one from the Crystallography Open Database"}, "ground_state": {"method": "r²SCAN+rVV10", "program": "dft", "energy_above_hull_meV_per_atom": 126, "magnetic_order": "antiferromagnetic"}, "notes_on_the_results": {"notes": ["Strain coefficients, for a free crystal, as calculated but too unsure to count: d₁₄ = −1.3, d₁₆ = 3.7, d₂₁ = 2.1, d₂₂ = 80.9, d₂₃ = −53.2, d₂₅ = 14.8, d₃₄ = −2.5 and d₃₆ = 2.9 pC/N.", "The longitudinal e is largest in size along b, at +0.17 C/m². Of that, −0.02 comes from the electrons with the atoms held, and +0.19 from the atoms' shifts.", "The coupling k² of a plate's longitudinal thickness vibration is too unsure to count as a result, since a strain or a vibration is so soft that a small error in its stiffness would change it by more than a quarter. A shear thickness vibration's k² is too unsure to count as a result, since a small error in the forces would change it by more than a quarter.", "A clamped film's transverse coefficient e₃₁,f is too unsure to count as a result, since a small error in the forces would change it by more than a quarter.", "The strain coefficients d are too unsure to count one by one, since together they would change by more than a quarter with C₁₁, C₂₂, … C₆₆ each 1 GPa stiffer and the vibrations stiffer by their likely error. Most of that change comes from the vibrations, the lowest of which is at 61 cm⁻¹. So stiffened, the largest longitudinal d would be 22.2 pC/N, a plate's largest voltage coefficient g would be 515 mV m/N and the largest shear coefficient would be 28.8 pC/N. The hydrostatic coefficient is too unsure to count as a result, since a small error in the forces would change it by more than a quarter. The least principal strain coefficient for a field along the polar axis is too unsure to count as a result, since a small error in the forces would change it by more than a quarter.", "Those oversensitive figures came out as follows: the longitudinal k² 2.6%, the shear k² 21.0%, e₃₁,f 0.38 C/m², e₃₁,f²/ε 3.3 GPa, the largest longitudinal d 80.9 pC/N, a plate's largest g 1393.8 mV m/N, the largest shear coefficient 104.5 pC/N, the hydrostatic coefficient 29.8 pC/N and the least principal strain coefficient −54.2 pC/N.", "For comparison, the crystal was relaxed again and calculated wholly in PBEsol, with a U of 3.9 eV on Mn, without dispersion forces. Its volume there is 5.1% larger. Its gap on the k-mesh is then 2.68 eV. That gives a largest longitudinal e of 0.16 C/m² and d of 15.6 pC/N, though a small error in the forces would change that d by more than a quarter. That relaxation, and any run in PBEsol with phonons or Berry phases, count in this record's times, but not in its values."]}, "run_times": {"this_property": ["r²SCAN+rVV10 finite-difference Γ-point phonons with their ground state (34 atoms, 48 k-points, spin-polarised): 73 min on 16 vCPUs (Intel Xeon).", "r²SCAN+rVV10 single point with Berry-phase polarisation, 112 runs (34 atoms, spin-polarised): from 11 s (4×4×4 k-mesh) to 92 s (5×5×5 k-mesh) on 16 vCPUs, summing to 57 min.", "HSE06 single point (34 atoms, 16 k-points, spin-polarised): 46 s on 16 vCPUs (AMD EPYC).", "HSE06 DFPT permittivity and Born charges with their ground state (34 atoms, 16 k-points, further k-points of its own for the field's response, spin-polarised): 9.6 min on 32 vCPUs (Intel Xeon).", "PBEsol+U single point (34 atoms, 36 k-points, spin-polarised): 19 s on 16 vCPUs (Intel Xeon).", "PBEsol+U relaxation, 3 runs (34 atoms, spin-polarised): from 28 s (36 k-points, 2 steps) to 64 s (36 k-points, 11 steps) on 16 vCPUs, summing to 2.0 min.", "PBEsol+U single point with band energies, 3 runs (34 atoms, 120 k-points, spin-polarised): from 32 s (bands at 76 k-points) to 1.9 min (bands at 107 k-points) on 16 vCPUs, summing to 3.0 min.", "PBEsol+U DFPT Γ-point phonons, permittivity and Born charges with their ground state (34 atoms, 48 k-points, further k-points of its own for the field's response, spin-polarised): 13 min on 16 vCPUs (Intel Xeon).", "PBEsol+U single point with Berry-phase polarisation, 9 runs (34 atoms, 4×4×4 k-mesh, spin-polarised): 13 to 41 s each on 16 vCPUs, summing to 3.9 min.", "Together these used 46 vCPU-hours."]}}